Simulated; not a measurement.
{"formula": "Zn4P6ON12", "space_group": "I-43m", "property": "lattice thermal conductivity", "of": {"temperature_K": 600}, "method": {"name": "the phonons' Boltzmann equation with three-phonon, four-phonon and isotope scattering, and wave-like tunnelling between branches, on forces from r²SCAN", "program": "The DFT code, phono3py 4.13 and FourPhonon 1.3, with our own scripts for the force constants and the isotopes' scattering", "known_error": "In our test of r²SCAN near 300 K on 44 crystals that are bonded in three dimensions, it lay typically 13% above single crystals' measured values and 50% above polycrystals', and one in ten was off by a factor of 2. Our tests used an earlier version of our scripts."}, "notes": ["The crystal is taken as perfectly ordered, and any mixing of its elements on one kind of site, as in a solid solution, would usually lower the conductivity, and greatly if their masses differ widely.", "The conductivity is a mean over directions, for the perfect lattice as it is at 0 K, whether or not that survives to this temperature.", "The force constants were fitted to the forces in 48 randomly displaced supercells, with Born charges found by perturbation theory with r²SCAN.", "The strongest bonds set the cubic forces' share, which says little of a loosely held atom.", "The carriers' medians are weighted by the heat that each mode carries, and that of the free path needn't be the product of the other two. These medians follow whichever modes still carry the heat, so more scattering can raise them.", "Branches are counted from the lowest at each wavevector.", "The phonons' mesh has 343 wavevectors, and a listed mode's share of the heat is that of all its equivalent wavevectors together. The modes nearest Γ also stand for the longer waves that the mesh misses, so their shares, and those of the lowest frequencies, depend on the mesh.", "Tunnelling between branches is in the conductivity, and is left out of the shares of the heat and of the medians.", "The grains' walls are taken to scatter every phonon.", "Wavevectors q are in the reciprocal axes of the conventional cell.", "The remaining notes are on the crystal's structure and ground state.", "The gap in r²SCAN is typically 20 to 30% too narrow, by our tests."], "structure": {"cell": {"a": 8.023}, "sites": [["Zn", "8c", 0.1483, 0.1483, 0.1483], ["P", "12d", 0.25, 0.5, 0], ["O", "2a", 0, 0, 0], ["N", "24g", 0.1374, 0.1374, 0.4015]], "relaxed_in": "r²SCAN", "starting_structure": "a calculated one from the Materials Project"}, "values": {"conductivity_W_per_m_K": 14, "isotopically_pure_conductivity_W_per_m_K": 14, "conductivity_in_100_nm_grains_W_per_m_K": 6.3, "frequency_below_which_heat_is_carried_in_100_nm_grains_cm-1": {"50%": 90, "90%": 478}, "percent_of_heat_by_the_lowest_three_branches_in_100_nm_grains": 75, "lattice_thermal_diffusivity_mm2_per_s": 4.4, "isochoric_heat_capacity_MJ_per_m3_K": 3.09, "heat_carriers": {"median_free_path_nm": null, "median_speed_km_per_s": 4.2, "median_lifetime_ps": null, "percent_of_heat_capacity_that_carries_half_the_heat": null}, "frequency_below_which_heat_is_carried_cm-1": {"50%": 70, "90%": 199}, "percent_of_heat_by_frequency_cm-1": {"0 to 50": 23, "50 to 100": 57, "100 to 150": 10, "150 to 200": 1, "200 to 250": 1, "250 to 300": 1, "300 to 350": 1, "350 to 400": 1, "400 to 450": 1, "450 to 500": 1, "over 500": 4}, "percent_of_heat_by_branch": {"1": 32, "2": 33, "3": 24, "4": 0, "5": 0, "6": 0, "7 to 69": 11}, "modes_that_carry_the_most_heat": [{"branch": 3, "at": "q = (1/7, 1/7, 0)", "equivalent_wavevectors": 12, "frequency_cm-1": 71, "speed_km_per_s": 8.1, "lifetime_ps": null, "percent_of_heat": null}, {"branch": 2, "at": "q = (1/7, 1/7, 0)", "equivalent_wavevectors": 12, "frequency_cm-1": 42, "speed_km_per_s": 4.9, "lifetime_ps": null, "percent_of_heat": null}, {"branch": 1, "at": "q = (1/7, 1/7, 0)", "equivalent_wavevectors": 12, "frequency_cm-1": 35, "speed_km_per_s": 4.1, "lifetime_ps": null, "percent_of_heat": null}, {"branch": 1, "at": "q = (2/7, 1/7, 1/7)", "equivalent_wavevectors": 24, "frequency_cm-1": 63, "speed_km_per_s": 4.2, "lifetime_ps": null, "percent_of_heat": null}, {"branch": 2, "at": "q = (2/7, 1/7, 1/7)", "equivalent_wavevectors": 24, "frequency_cm-1": 67, "speed_km_per_s": 4.3, "lifetime_ps": null, "percent_of_heat": null}, {"branch": 1, "at": "q = (3/7, 2/7, 1/7)", "equivalent_wavevectors": 48, "frequency_cm-1": 91, "speed_km_per_s": 3.4, "lifetime_ps": null, "percent_of_heat": null}, {"branch": 3, "at": "q = (2/7, 1/7, 1/7)", "equivalent_wavevectors": 24, "frequency_cm-1": 119, "speed_km_per_s": 7.1, "lifetime_ps": null, "percent_of_heat": null}, {"branch": 1, "at": "q = (3/7, 1/7, 0)", "equivalent_wavevectors": 24, "frequency_cm-1": 84, "speed_km_per_s": 4.0, "lifetime_ps": null, "percent_of_heat": null}], "heat_capacity_weighted_anharmonic_linewidth_percent_of_frequency": 2.4, "cubic_forces_at_classical_thermal_displacements_percent_of_harmonic": 15, "four_phonon_percent_of_heat_carrying_phonons_scattering": 8, "tunnelling_percent_of_conductivity": 4}, "ground_state": {"method": "r²SCAN", "program": "dft", "energy_above_hull_meV_per_atom": 0, "magnetic_order": "none"}, "notes_on_the_results": {"notes": ["The isotopes' scattering is by Tamura's formula, with each atom's density of modes from our own sum over 14,492 wavevectors, in place of phono3py's widths. The Boltzmann equation's time includes two further solutions that were made as checks.", "The conductivity may not be converged, since the mesh of phonons has only 343 wavevectors.", "In a piezoelectric crystal single modes' lifetimes are sensitive to the dynamical quadrupoles, which are left out. So the listed modes have no lifetimes or shares of the heat, and only the speed is given for the carriers.", "The conductivity would be 8% higher without four-phonon scattering, and unchanged in the relaxation-time approximation.", "Our own correction for the longest sound waves, which phono3py's mesh samples poorly, gives 20% of the conductivity.", "Tunnelling isn't calculated again for the mean values without four-phonon scattering, with one isotope of each element and in grains, but is held at 0.59 W/(m K).", "By the fitted force constants, the lowest optical mode at Γ is 147 cm⁻¹, with 89% of its kinetic energy on Zn; and the lowest mode of the waves that double the cell, at N, is 103 cm⁻¹, moving the atoms mostly across the wavevector, with 47% of its kinetic energy on Zn, 29% on P and 25% on N.", "A separate calculation of its harmonic spectrum, by frozen waves, found no imaginary mode at its own wavevectors."]}, "run_times": {"this_property": ["Drawing of randomly displaced supercells: 2 s on 4 vCPUs (AMD EPYC).", "r²SCAN single point, 44 runs: from 8 s (92 atoms, 4 k-points) to 26 s (115 atoms, 9 k-points) on 16 vCPUs (AMD EPYC), summing to 9.9 min.", "r²SCAN single point, 8 runs: from 18 s to 23 s (both of those: 69 atoms, 4 k-points) on 4 vCPUs (AMD EPYC), summing to 2.7 min.", "r²SCAN DFPT permittivity and Born charges with their ground state (23 atoms, 32 k-points, further k-points of its own for the field's response): 14 s on 16 vCPUs (AMD EPYC).", "phono3py and FourPhonon, phonon Boltzmann transport with three-phonon scattering and randomly sampled four-phonon processes, after a fit of force constants to given forces (23 atoms, 343 three-phonon q-points): 3.0 min on 16 vCPUs (AMD EPYC).", "Together these used 3.7 vCPU-hours."]}}